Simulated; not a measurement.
{"formula": "Na4GeO4", "space_group": "P-1", "property": "point defect", "of": {"defect": "Mg on Na's site", "site": ["Na", "2i", 0.2593, 0.2432, 0.013]}, "method": {"name": "r²SCAN supercell at one k-point, searched from several starting structures in PBEsol, corrected for its size, and set against HSE06's band edges", "program": "VASP 6.6.1, with our DFT code for the band edges and the permittivity, and pydefect 0.10.1 for the correction", "known_error": "Twenty donors' levels were 0.15 eV from measured ones on average, but the seven deeper than 0.1 eV were 0.4 off and the worst 1.4; formation energies were 0.5 eV off for Schottky and Frenkel pairs, nearly all in halides, and a like calculation of neutral oxygen vacancies was 0.8 eV off."}, "notes": ["Places off the site weren't searched at a charge of +1, and so small an ion may lie lower at one. Only the nearest neighbours are listed, so longer bonds may be left out. HSE06 often makes so wide a gap too narrow, by a few tenths of an eV or, in the widest, by over 2 eV, so levels may lie further from one edge or both than is given, and one just inside the true gap may be missed. The edges' error also passes into the formation energies of charged states, and of those with a shallow or localised carrier.", "The remaining notes are on the crystal's structure and ground state.", "The gap in r²SCAN is typically 20 to 30% too narrow, by our tests."], "caution": "Some of these results are doubtful; see the notes after them.", "structure": {"cell": {"a": 5.664, "b": 5.673, "c": 8.563, "alpha": 81.3, "beta": 71.41, "gamma": 68.08}, "sites": [["Na", "2i", 0.0197, 0.2661, 0.4353], ["Na", "2i", 0.1065, 0.7288, 0.1792], ["Na", "2i", 0.2593, 0.2432, 0.013], ["Na", "2i", 0.4483, 0.2399, 0.6038], ["Ge", "2i", 0.343, 0.721, 0.755], ["O", "2i", 0.1401, 0.5305, 0.8047], ["O", "2i", 0.2042, 0.9741, 0.6239], ["O", "2i", 0.3373, 0.4702, 0.3613], ["O", "2i", 0.3518, 0.846, 0.9273]], "relaxed_in": "r²SCAN", "starting_structure": "a calculated one from the Materials Project"}, "values": {"host_band_gap_eV": 4.66, "stable_charges": [1, 0], "transition_levels": [{"charges": "+1/0", "above_valence_band_eV": 4.51, "below_conduction_band_eV": 0.15, "kind": "shallow donor"}], "formation_energy_with_fermi_level_at_valence_band_top_eV": {"+1": -2.61, "0": 1.9}, "formation_energy_with_fermi_level_in_mid_gap_eV": -0.28, "growth_for_these_energies": {"favours_the_defect": "most", "chemical_potentials_from_elements_at_0_K_eV": {"Mg": -2.15, "Na": -0.42}, "in_equilibrium_with": ["elemental Ge", "solid MgO from the Materials Project"]}}, "ground_state": {"method": "r²SCAN", "program": "our DFT code", "energy_above_hull_meV_per_atom": 0, "magnetic_order": "none"}, "notes_on_the_results": {"notes": ["Charges from +1 to −1 were calculated, in a supercell of 72 atoms whose images lie 10.6 Å apart. There, at one mean-value k-point, away from Γ, VASP relaxed ten defect structures with PBEsol, and then, with r²SCAN, the best at each charge that the defect held. A relaxation stops, often at its first step in the second functional, once it is predicted to gain under 4 meV more in the first or 8 meV in the second, and that gain is counted. One that runs out of steps may have up to 50 meV left. The size correction (after Kumagai and Oba) uses a static permittivity of 5.8 to 7.2 by axis. Of three sites it is on the one that is lowest at a charge of +1, by 0.15 and 0.27 eV in PBEsol. Its other charges were started only there, and on another site its levels may differ. Of the four sites that Na has, only three were calculated.", "Aligned by the mean electrostatic potential, HSE06's valence-band top lies 0.80 eV below r²SCAN's, and its conduction-band bottom 0.26 eV above r²SCAN's, whose gap is 3.60 eV with the supercell's settings. Unless it is said below, a deep level stays put while those edges move, so its depth changes by that edge's shift.", "The level (+1/0) is shallow: no deeper state of its electron was found by a search that began in PBEsol, and a hydrogen-like model with a calculated band mass of 0.43 free-electron masses binds it by roughly 0.15 eV.", "At a charge of +1, it has 4 O at 2.01 to 2.03 Å, where Na had 4 O at 2.27 to 2.32 Å.", "At a charge of −1 the extra electrons spread widely from each of the search's usual starting structures that settled in PBEsol, whose conduction band lies too low. So four distorted starting structures were relaxed again at a k-point where that band lies 0.68 eV higher. None gave a settled structure with those electrons localised in the gap. A DX centre isn't ruled out.", "O₂ is taken as no richer than at 1000 K and 1 bar, and all else is at 0 K. With the Fermi level less than 2.61 eV above the valence-band top its energy is below zero, so it would form until it had pushed the Fermi level back."]}, "run_times": {"this_property": ["Our DFT code, r²SCAN single point (18 atoms, 48 k-points): 15 s on 4 vCPUs (AMD EPYC).", "Our DFT code, HSE06 single point with band energies (18 atoms, 24 k-points, bands at 2 k-points): 78 s on 16 vCPUs (AMD EPYC).", "Our DFT code, r²SCAN single point with band energies (18 atoms, 75 k-points, bands at 4 k-points): 7 s on 16 vCPUs (AMD EPYC).", "Our DFT code, r²SCAN DFPT Γ-point phonons, permittivity and Born charges with their ground state (18 atoms, 48 k-points, further k-points of its own for the field's response): 52 s on 16 vCPUs (AMD EPYC).", "pydefect, finite-size charge corrections, 10 runs: 2 to 3 s each on 4 vCPUs (Intel Xeon), summing to 22 s.", "Its runs, timed or not, include those on the perfect crystal, and any on an element, but not those behind its hull of competing phases."]}}